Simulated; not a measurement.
{"formula": "HfZrRu", "space_group": "I4mm", "property": "Bader charges", "method": {"name": "r²SCAN, with Bader's analysis of an all-electron density by linearised augmented plane waves (LAPW), on the structure that was relaxed by PAW", "program": "The DFT code, after a first analysis in the DFT code", "known_error": "LAPW is used since a first analysis by PAW showed a very flat density between the atoms. There a small change of the density can create, remove or multiply the electrons outside the atoms, and the DFT code warns that even a small error or strain can change an atom's charge by over 1 e. We give no figure for LAPW's own error, and these values are for one functional, one volume and one k-mesh, and for its default basis. A larger basis can still change or remove a faint maximum."}, "notes": ["A Bader charge is not an oxidation state: in a salt it's usually smaller, and in an alloy it also counts how the atoms share the space.", "Our own script averages the atoms' charges, and gives any maximum of the density on a bond between two like atoms of a non-metal or metalloid to those atoms.", "Electrons between the atoms, as in an electride, count as an atom's unless the density has a maximum there.", "The values leave out spin–orbit coupling."], "structure": {"cell": {"a": 3.268, "c": 10.54}, "sites": [["Hf", "2a", 0, 0, 0], ["Zr", "2a", 0, 0, 0.3041], ["Ru", "2a", 0, 0, 0.6485]], "relaxed_in": "r²SCAN", "starting_structure": "a calculated one from the Alexandria database"}, "values": {"mean_charges_e": {"Hf": 0.78, "Zr": 0.97, "Ru": -1.68}, "mean_basin_volumes_Å3": {"Hf": 17.2, "Zr": 16.2, "Ru": 22.6}, "electrons_outside_the_atoms_per_formula_unit": 0.07}, "ground_state": {"method": "r²SCAN", "program": "dft", "energy_above_hull_meV_per_atom": 104, "magnetic_order": "none"}, "notes_on_the_results": {"notes": ["The density has maxima away from the nuclei, whose 0.07 electrons per formula unit belong to no atom.", "Those maxima are faint: on the way to a nearby nucleus the density falls by at most 0.022%. The charges of a formula unit's atoms add up to the electrons outside the atoms, and so depend on them too.", "A run by PAW on the same build, with a cutoff of 700 eV, has 0.07 electrons per formula unit outside the atoms, and the same charges within 0.01 e."]}, "run_times": {"this_property": ["r²SCAN single point with Bader charges (3 atoms, 4,000 k-points): 57 s on 4 vCPUs (Intel Xeon).", "r²SCAN all-electron LAPW single point with Bader charges (3 atoms, 4,000 k-points): 4.0 min on 4 vCPUs (Intel Xeon).", "r²SCAN single point with Bader charges (3 atoms, 4,000 k-points, 700 eV cutoff): 24 s on 4 vCPUs (Intel Xeon).", "Together these used 21 vCPU-minutes."]}}